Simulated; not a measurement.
{"formula": "CuIr2S4", "space_group": "Fd-3m", "property": "surface energy and work function", "of": {"face": "(1 0 0)", "terminations": ["Cu, with 2 S at 1.13 Å beneath it as cut", "2 S, with 2 Ir at 0.10 Å beneath it as cut"]}, "method": {"name": "r²SCAN on a slab", "program": "dft", "known_error": "In our r²SCAN tests, work functions were 0.2 eV too low on average and up to 0.7 (37 faces of 16 crystals), and five elements' mean surface energies within 21% of measurement; compounds' are untested."}, "notes": ["The surface stress is rough: in our test on one face of a metal, it went from 0.8 to 1.9 N/m with the mesh and the thickness.", "The cut breaks 8.2 Ir–S (2.37 Å) and 4.1 Cu–S (2.30 Å) bonds per nm², for the two new faces together.", "The slab's two sides differ, so its energy and stress are their means, and any pair of numbers is in the order of the terminations.", "The slab is bare and stoichiometric. A learned potential (PET-OMat) chose its cut and starting positions, from which r²SCAN relaxed it, with its middle held. A reconstruction may have been missed, and no other thickness was tried.", "The values leave out spin–orbit coupling."], "values": {"mean_surface_energy_J_per_m2": 0.92, "work_function_eV": [4.76, 5.44], "mean_tensile_surface_stress_averaged_over_directions_N_per_m": -0.8, "outer_atoms_move_out_from_slab_middle_A": [{"Cu": -0.67}, {"S": -0.23}]}, "structure": {"origin_choice": 2, "cell": {"a": 9.856}, "sites": [["Cu", "8a", 0.125, 0.125, 0.125], ["Ir", "16d", 0.5, 0.5, 0.5], ["S", "32e", 0.2599, 0.2599, 0.2599]], "relaxed_in": "r²SCAN", "starting_structure": "a measured one from the Crystallography Open Database", "slab": {"atoms": 42, "thickness_A": 14.8, "surface_cell": {"a": 6.97, "b": 6.97, "gamma": 90.0}}}, "ground_state": {"method": "r²SCAN", "program": "dft", "energy_above_hull_meV_per_atom": 0, "magnetic_order": "none"}, "notes_on_the_results": {"notes": ["Another cut of this face gives 0.91 J/m², as the mean of its two sides."]}, "run_times": {"this_property": ["The learned potential PET-OMat, first guess at the structure, which DFT may not use (14 atoms): 9 s on 4 vCPUs (Intel Xeon).", "The learned potential PET-OMat, screening and relaxations of candidate slabs, 3 runs (at most 112 atoms): from 2.3 min (1 face) to 5.3 min (8 faces) on 16 vCPUs (AMD EPYC), summing to 10 min.", "r²SCAN relaxation in a fixed cell, 5 runs (cell with vacuum): from 19 s (28 atoms, 36 k-points, 5 steps) to 4.2 min (84 atoms, 18 k-points, 8 steps) on 16 vCPUs (AMD EPYC), summing to 8.5 min.", "r²SCAN single point, 7 runs: from 21 s (28 atoms, 64 k-points, cell with vacuum) to 3.5 min (84 atoms, 32 k-points, cell with vacuum) on 16 vCPUs (AMD EPYC), summing to 9.9 min.", "r²SCAN single point, 3 runs (14 atoms): from 75 s (768 k-points) to 2.5 min (912 k-points) on 4 vCPUs (AMD EPYC), summing to 5.1 min.", "Together these used 8.0 vCPU-hours.", "These runs were for 5 cuts of its faces together."]}}